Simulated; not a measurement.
{"formula": "HfRh6Ga5", "space_group": "Cmmm", "property": "plasma frequency and Fermi velocity", "method": {"name": "r²SCAN", "program": "The DFT code and BoltzTraP2 26.3.1", "known_error": "In our tests on 28 metals, its plasma frequencies missed the measured ones by 13% in the median and were mostly too high, most of all in the magnets Fe and FeSn, at 1.7 and 2.6 times the measured."}, "notes": ["BoltzTraP2 interpolated the bands from 551 irreducible k-points. The sums over the Fermi surface are at 300 K, without spin–orbit coupling. The plasma frequency is Drude's, unscreened. All electrons are taken to have one mean free path λ, which isn't calculated. Correlations that make electrons heavier are left out."], "values": {"plasma_frequency_eV": 3.86, "rms_fermi_velocity_1e5_m_per_s": 5.54, "resistivity_times_mean_free_path_1e-16_ohm_m2": 18.9, "lowest_plasma_frequency_eV": 2.92, "highest_plasma_frequency_eV": 5.04, "resistivity_times_mean_free_path_along_best_axis_1e-16_ohm_m2": 10.7, "resistivity_times_mean_free_path_along_worst_axis_1e-16_ohm_m2": 34.1}, "structure": {"cell": {"a": 4.19, "b": 12.565, "c": 6.443}, "sites": [["Hf", "2a", 0, 0, 0], ["Rh", "4l", 0, 0.5, 0.2635], ["Rh", "8n", 0, 0.1699, 0.2552], ["Ga", "2d", 0, 0, 0.5], ["Ga", "4i", 0, 0.333, 0], ["Ga", "4j", 0, 0.335, 0.5]], "relaxed_in": "r²SCAN", "starting_structure": "a calculated one from the Alexandria database"}, "ground_state": {"method": "r²SCAN", "program": "dft", "energy_above_hull_meV_per_atom": 6, "magnetic_order": "none"}, "notes_on_the_results": {"notes": ["The plasma frequency is 5.04 eV along c, 3.29 along a and 2.92 along b, with a root mean square of 3.86. On their own k-mesh, these sums have 0.26 states per eV and atom at the Fermi level.", "The resistivity times λ is 10.7 × 10⁻¹⁶ Ω m² along c, 27.7 along a and 34.1 along b, with a harmonic mean of 18.9."]}, "run_times": {"this_property": ["r²SCAN single point with band energies, 5 runs (12 atoms, 300 k-points): from 12 s (bands at 88 k-points) to 26 s (bands at 551 k-points) on 16 vCPUs (AMD EPYC), summing to 99 s.", "BoltzTraP2, band interpolation and Boltzmann transport, 3 runs (12 atoms, 5 bands): from 5 s (88 irreducible k-points) to 7 s (220 irreducible k-points) on 4 vCPUs (Intel Xeon), summing to 18 s.", "Together these used 28 vCPU-minutes."]}}